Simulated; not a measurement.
{"formula": "Ba3U4O12", "space_group": "C2/m", "property": "orbital make-up of the electronic states", "method": {"name": "r²SCAN+U (U = 1 eV on uranium), with Löwdin's projections of the states", "program": "dft", "known_error": "We haven't tested it with a U on an f shell, and without a U another choice of orbitals often changes a share by 10 to 60% of itself, and typically moves a centre by 0.1 eV, or by 0.3 for an early metal's d and 0.7 for a metal's p."}, "notes": ["The DFT code projects the states on free atoms' orbitals, made orthogonal by Löwdin's method, and our own script averages over energy, so counts and shares are approximate.", "A shell's centre is the mean energy of the middle 80% of its filled states, over all its element's atoms, and its marks are the means around their 10% and 90% points. Its count includes its share of the bonds, so a formally empty shell has one too.", "What a shell has below the lowest energy that is counted, as in the 2s bands of N, O and F, is left out, so its count can be short.", "Energies are from the valence-band top, and states are counted down to −12 eV, or −17 for Ba 5p. A shell may have gaps between its marks, so its centre is a mean and needn't be a level. Weight in a distant band can pull a mark far out, and the centre too.", "The U lowers the filled states of the shell that it acts on and raises the empty ones, so these figures depend on its size.", "In reality the 5f states of U are much changed by spin–orbit coupling and by correlation, which are left out, so their figures are only a rough guide.", "The shares of the highest filled and the lowest empty state are means over any states that are degenerate with them. Those within 0.3 eV can differ, since a flatter band nearby can outweigh that state.", "The rest of the states lies in shells that aren't named, such as most elements' outer s, or in no orbital, as between the atoms. Most metals' empty p shells aren't projected on, so their neighbours' counts and shares take in part of that weight.", "The empty d shell of Ba is projected on for the shares, and not for the counts.", "The d shells of Ba and U are wide enough to take in part of the neighbours' states, so their weight in the filled states can be too high.", "These states are calculated without spin–orbit coupling, which would split Ba 5p.", "The remaining notes are on the crystal's structure and ground state.", "The ground state's moments on uranium are the spins alone, without the orbital moments that spin–orbit coupling brings. The real moments on uranium, and their order, may be quite different, or they may vanish.", "In our tests on UO₂, CeO₂ and CeF₃, the gap in r²SCAN+U was about 1 to 3 eV too narrow (against the measured gaps in Chen and Kaltsoyannis, J. Phys. Chem. C 126, 11426, 2022; Lukens et al., Chemical Science, 2023; and Itoh et al., Journal of Luminescence, 2009).", "With spin–orbit coupling a gap in r²SCAN+U is usually too narrow, so it needn't be nearer the real one than the gap without.", "r²SCAN+U can choose the wrong magnetic order, or give one to a crystal that really has none.", "With a U, an order of the f orbitals can distort a crystal far more than it really does."], "caution": "The crystal's structure or ground state is in some doubt; see the notes after the results.", "values": {"filled_shells": {"Ba 5p": {"electrons_per_atom": 5.9, "centre_eV": -13.23, "lower_mark_eV": -13.4, "upper_mark_eV": -12.4}, "U 6d": {"electrons_per_atom": 1.5, "centre_eV": -4.96, "lower_mark_eV": -5.9, "upper_mark_eV": -4.0}, "U 5f": {"electrons_per_atom": 2.7, "centre_eV": -2.06, "lower_mark_eV": -4.5, "upper_mark_eV": -0.1}, "O 2p": {"electrons_per_atom": 4.8, "centre_eV": -4.09, "lower_mark_eV": -5.5, "upper_mark_eV": -2.9}}, "shares_within_0.3_eV_of_the_valence_band_top_percent": {"U 5f": 91, "O 2p": 7, "U 6d": 1, "Ba 5d": 1, "the rest": 1}, "shares_within_0.3_eV_of_the_conduction_band_bottom_percent": {"U 5f": 86, "O 2p": 6, "Ba 5d": 3, "U 6d": 3, "the rest": 3}, "shares_of_the_highest_filled_state_percent": {"U 5f": 89, "O 2p": 9, "U 6d": 1, "the rest": 1}, "shares_of_the_lowest_empty_state_percent": {"U 5f": 87, "Ba 5d": 6, "O 2p": 5, "the rest": 3}}, "structure": {"cell": {"a": 12.293, "b": 8.741, "c": 8.76, "beta": 134.49}, "sites": [["Ba", "2a", 0, 0, 0], ["Ba", "2b", 0, 0.5, 0], ["Ba", "2c", 0, 0, 0.5], ["U", "4e", 0.25, 0.25, 0], ["U", "4f", 0.25, 0.25, 0.5], ["O", "4i", 0.2586, 0, 0.5415], ["O", "4i", 0.268, 0, 0.9891], ["O", "8j", 0.009, 0.2146, 0.7467], ["O", "8j", 0.2154, 0.2388, 0.2087]], "relaxed_in": "r²SCAN+U (U = 1 eV on uranium)", "starting_structure": "a calculated one from the Alexandria database"}, "ground_state": {"method": "r²SCAN+U", "program": "dft", "energy_above_hull_meV_per_atom": 46, "magnetic_order": "antiferromagnetic"}, "notes_on_the_results": {"notes": ["The highest energy at which Ba 5p holds most of the states is −13.00 eV, and the next band begins 6.75 eV above that.", "The remaining notes are on the crystal's structure and ground state.", "The crystal's relaxation began in space group Im-3 with 19 atoms in the primitive cell, and didn't keep that symmetry.", "The electrons with a U may settle in several states, and this is the lowest that a search found in this cell.", "The ground state's band edges weren't searched for again with spin–orbit coupling, so its gap with that may be too wide."]}, "run_times": {"this_property": ["r²SCAN+U single point with density of states, 2 runs (38 atoms, 3×3×3 k-mesh, 7×7×7 k-mesh for the density of states, spin-polarised): 2.7 to 4.4 min each on 16 vCPUs.", "Of these, the runs added for the analysis of the shells (methods run: r²SCAN+U) used 70 vCPU-minutes.", "Of these, the runs added for the analysis of the band edges (methods run: r²SCAN+U) used 43 vCPU-minutes.", "A calculation may also rest on runs that weren't added for it."]}}